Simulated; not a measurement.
{"formula": "Y2AlVO6", "space_group": "P2_1/c", "property": "lattice thermal conductivity", "of": {"temperature_K": 600}, "method": {"name": "the phonons' Boltzmann equation with three-phonon, four-phonon and isotope scattering but none by spins, and wave-like tunnelling between branches, on forces from r²SCAN+U", "program": "The DFT code, phono3py 4.13 and FourPhonon 1.3, with our own scripts for the force constants", "known_error": "Our test against measurement left out runs that failed such a check."}, "notes": ["The crystal is taken as perfectly ordered, and any mixing of its elements on one kind of site, as in a solid solution, would usually lower the conductivity, and greatly if their masses differ widely.", "Wavevectors q are in the reciprocal axes of the conventional cell.", "The remaining notes are on the crystal's structure and ground state.", "In our tests on oxides, the gap in r²SCAN with a U missed measured ones by 0.5 eV on average, and was about as often too wide as too narrow.", "r²SCAN+U can choose the wrong magnetic order, or give one to a crystal that really has none."], "caution": "Some of these results are doubtful; see the notes after them.", "structure": {"cell": {"a": 5.244, "b": 5.482, "c": 9.107, "beta": 124.97}, "sites": [["Y", "4e", 0.2314, 0.0631, 0.749], ["Al", "2a", 0, 0, 0], ["V", "2d", 0.5, 0, 0.5], ["O", "4e", 0.1319, 0.211, 0.4459], ["O", "4e", 0.2475, 0.6963, 0.4502], ["O", "4e", 0.3438, 0.0309, 0.2441]], "relaxed_in": "r²SCAN+U (U = 1 eV on V)", "starting_structure": "a calculated one from the Alexandria database"}, "values": {"conductivity_W_per_m_K": null}, "ground_state": {"method": "r²SCAN+U", "program": "dft", "energy_above_hull_meV_per_atom": 6, "magnetic_order": "antiferromagnetic", "kind_of_order_is_decided_in_this_method": false}, "notes_on_the_results": {"notes": ["The conductivity isn't settled, since the fitted force constants miss the cubic forces by 29.0%, where the limit is 25%. That is a failure of the fit, which in a magnet or a metal can come of the electrons changing their state as the atoms move.", "The solution itself came to 4.25 W/(m K), as a mean over directions. That and the figures below may be far off, and count as no values. The force constants were fitted to the forces in 36 randomly displaced supercells, with Born charges found by perturbation theory with PBEsol+U, on the crystal as relaxed in that, with a U of 2.4 eV on V.", "By direction, the solution came to 4.34 W/(m K) along a, 3.78 along b and 4.61 along c.", "The forces are those of the antiferromagnetic state that was calculated, at 0 K. Its spins or orbitals then have less symmetry than the crystal, so the fit averages the force constants over their domains, and misses the harmonic forces by 0.9%. Heat that the spins carry is left out, and so is their scattering of phonons. That scattering would lower the lattice's part, above all where the spins are disordered. In our test at 300 K, MnF₂, MnO and MnTe, and NiO and Fe₂O₃ with a U, came out at 0.7 to 1.4 times their measured conductivities, but Cr₂O₃ at 3.4 times.", "The heat capacity is 3.57 MJ/(m³ K). In displacements as large as classical thermal motion's, the cubic forces are 19% of the harmonic ones. The strongest bonds set that figure, which says little of a loosely held atom. Over all the modes, most of which carry little heat, the phonons' widths are on average 3.5% of their frequencies. Four-phonon collisions make 5% of the scattering of those that carry the heat.", "Half of the heat is carried by phonons below 76 cm⁻¹, and nine tenths below 290, in a spectrum that reaches 718. Half is carried by free paths of over 23 nm, in modes that hold 0.43% of the heat capacity. Half is carried by phonons that are faster than 3.9 km/s, and half by those that live longer than 4.5 ps. These medians follow whichever modes still carry the heat, so more scattering can raise them.", "By frequency, in steps of 50 cm⁻¹ from zero, the shares of the heat are 18, 49, 13, 4, 3, 2, 2, 1 and 1%, with 5% above 450. By branch, counted from the lowest at each wavevector, the first 6 carry 20, 28, 27, 2, 1 and 1%, and the other 54 together 20%.", "These are the 8 modes with the largest shares of the heat on this mesh of 315 wavevectors, each with its number of equivalent wavevectors, its frequency, speed and lifetime, and their joint share: branch 3 at q = (1/9, 0, −1/5), ×2, 64 cm⁻¹, 7.6 km/s, 14 ps, 4.9%; branch 3 at q = (1/9, 0, 0), ×2, 66 cm⁻¹, 7.3 km/s, 12 ps, 4.0%; branch 3 at q = (0, 1/7, 0), ×2, 65 cm⁻¹, 7.0 km/s, 9.6 ps, 3.4%; branch 2 at q = (0, 1/7, 0), ×2, 43 cm⁻¹, 4.9 km/s, 17 ps, 2.9%; branch 3 at q = (0, 0, 1/5), ×2, 68 cm⁻¹, 7.3 km/s, 8.2 ps, 2.8%; branch 3 at q = (0, 1/7, 1/5), ×4, 99 cm⁻¹, 7.1 km/s, 4.5 ps, 2.5%; branch 3 at q = (1/9, 1/7, −1/5), ×4, 88 cm⁻¹, 6.9 km/s, 4.5 ps, 2.4%; branch 2 at q = (1/9, 0, −1/5), ×2, 35 cm⁻¹, 4.3 km/s, 21 ps, 2.3%. The modes nearest Γ also stand for the longer waves that the mesh misses, so their shares, and those of the lowest frequencies, depend on the mesh.", "It would be 4% higher without four-phonon scattering, the same with one isotope of each element, and the same by relaxation times. Tunnelling between modes gives 19% of it, or 0.82 W/(m K), which is left out of the shares of the heat above. Our own correction for the longest sound waves, which phono3py's mesh samples poorly, gives 15% of the conductivity. In grains of 100 nm, whose walls scatter every phonon, it is 3.41 W/(m K), or 80% as much. That includes 0.82 W/(m K) of tunnelling, which was calculated again with the walls' scattering added to the modes' widths. Of the heat in those grains, tunnelling aside, half is carried below 92 cm⁻¹ and nine tenths below 348, and the lowest three branches carry 68%. With tunnelling, the conductivity within such a grain is 3.43 W/(m K) along a, 3.09 along b and 3.66 along c. Tunnelling isn't calculated again for the mean values without four-phonon scattering and with one isotope of each element, but is held at 0.82 W/(m K).", "By the fitted force constants, the lowest optical mode at Γ is 117 cm⁻¹, with 79% of its kinetic energy on Y and 14% on O; and the lowest mode of the waves that double the cell, at q = (0, 0, 1/2), is 87 cm⁻¹, moving the atoms mostly along a, with 59% of its kinetic energy on Y, 23% on O and 12% on V. A mode can be low because its atoms are heavy, so these shares needn't show which atom is held most loosely.", "A separate calculation of its harmonic spectrum, by frozen waves, found no imaginary mode at its own wavevectors.", "The remaining notes are on the crystal's structure and ground state.", "The magnetic order is undecided, since the lowest states are too close to rank with confidence.", "The gap depends on the order: in r²SCAN+U and on the same k-points, another state, with a net moment of 2.0 μB per formula unit, has a gap that is 0.19 eV narrower."]}, "run_times": {"this_property": ["Drawing of randomly displaced supercells: 3 s on 4 vCPUs (AMD EPYC).", "r²SCAN+U single point, 40 runs (spin-polarised): from 2.1 min (160 atoms, 4 k-points) to 27 min (200 atoms, 9 k-points) on 16 vCPUs (AMD EPYC), summing to 4.5 h.", "PBEsol+U single point, 2 runs (40 atoms, 24 k-points, spin-polarised): 34 to 47 s each on 4 vCPUs (AMD EPYC).", "PBEsol+U single point (40 atoms, 96 k-points, spin-polarised): 34 s on 16 vCPUs (AMD EPYC).", "PBEsol+U search for the lowest filling of the orbitals (40 atoms, 6 k-points, spin-polarised, light settings): 4.3 min on 4 vCPUs (AMD EPYC).", "PBEsol+U relaxation (40 atoms, 24 k-points, spin-polarised, 6 steps): 33 s on 16 vCPUs (AMD EPYC).", "PBEsol+U single point with band energies, 3 runs (40 atoms, 96 k-points, spin-polarised): from 47 s (bands at 22 k-points) to 73 s (bands at 69 k-points) on 16 vCPUs (AMD EPYC), summing to 3.1 min.", "PBEsol+U DFPT permittivity and Born charges with their ground state (40 atoms, 36 k-points, 144-point k-mesh for the field's response in a reduced basis, spin-polarised): 12 min on 16 vCPUs (AMD EPYC).", "phono3py and FourPhonon, phonon Boltzmann transport with three-phonon scattering and randomly sampled four-phonon processes, after a fit of force constants to given forces (20 atoms, 315 three-phonon q-points): 5.7 min on 16 vCPUs (AMD EPYC).", "Together these used 78 vCPU-hours."]}}